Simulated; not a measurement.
{"formula": "Ca2NH", "space_group": "Fd-3m", "property": "effective masses", "method": {"name": "r²SCAN without spin–orbit coupling or phonons, as the bare bands' conductivity masses, averaged over each edge's carriers at 300 K", "program": "The DFT code and BoltzTraP2 26.3.1", "known_error": "We have no test on bands as narrow as its holes', whose masses depend strongly on the functional, and whose real carriers often hop as small polarons, while in our tests the electrons' masses of 12 semiconductors were 8% off HSE06's."}, "notes": ["The distance to the next band is the least at one k-point, among the states within 0.1 eV of the edge.", "The remaining notes are on the crystal's structure and ground state.", "The gap in r²SCAN is typically 20 to 30% too narrow, by our tests."], "values": {"electron_mass_mₑ": 1.6, "electron_density_of_states_mass_mₑ": 1.7, "effective_density_of_conduction_states_at_300_K_per_cm3": 5.3e+19, "conduction_bottom_at": "Γ", "distance_to_the_next_conduction_band_eV": 0.82, "hole_mass_mₑ": 5.2, "hole_density_of_states_mass_mₑ": 12, "effective_density_of_valence_states_at_300_K_per_cm3": 9.8e+20, "valence_top_at": "L", "distance_to_the_next_valence_band_eV": 0.0}, "structure": {"origin_choice": 2, "cell": {"a": 10.061}, "sites": [["Ca", "32e", 0.238, 0.238, 0.238], ["N", "16c", 0, 0, 0], ["H", "16d", 0.5, 0.5, 0.5]], "relaxed_in": "r²SCAN", "starting_structure": "a measured one, of the deuterated compound, from the Crystallography Open Database"}, "ground_state": {"method": "r²SCAN", "program": "dft", "energy_above_hull_meV_per_atom": 0, "magnetic_order": "none"}, "run_times": {"this_property": ["r²SCAN single point with band energies, 2 runs (16 atoms, 4×4×4 k-mesh): 8 s (bands at 16 k-points) and 12 s (bands at 38 k-points) on 4 vCPUs (AMD EPYC).", "r²SCAN single point with band energies, 3 runs (16 atoms, 4×4×4 k-mesh): from 10 s to 41 s (both of those: bands at 320 k-points) on 16 vCPUs, summing to 68 s.", "BoltzTraP2, band interpolation and Boltzmann transport (16 atoms, 9 bands, 110 irreducible k-points): 5 s on 4 vCPUs (AMD EPYC).", "Together these used 20 vCPU-minutes."]}}